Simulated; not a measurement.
{"formula": "ScIr2Si4", "space_group": "Pnma", "property": "Bader charges", "method": {"name": "r²SCAN, with Bader's analysis of the density", "program": "our DFT code", "known_error": "In our tests on over 100 crystals, our DFT code's and VASP's mean charges of an element differed by 0.01 e in the median, and by about 0.3 e at most, in perchlorates, where our DFT code's match a calculation with all the electrons."}, "notes": ["Sites are numbered by element in the order of the structure's list, and are given only where an element's atoms differ by 0.05 e or more.", "A Bader charge is not an oxidation state: in a salt it's usually smaller, and in an alloy it also counts how the atoms share the space.", "Our own script averages the atoms' charges, and gives any maximum of the density on a bond between two like atoms of a non-metal or metalloid to those atoms.", "Electrons between the atoms, as in an electride, count as an atom's unless the density has a maximum there.", "The values leave out spin–orbit coupling."], "values": {"mean_charges_e": {"Sc": 1.57, "Ir": -2.35, "Si": 0.78}, "charges_of_unlike_sites_e": {"Si1": 1.15, "Si2": 0.61, "Si3": 0.86, "Si4": 0.5}, "mean_basin_volumes_Å3": {"Sc": 10.5, "Ir": 23.2, "Si": 12.0}}, "structure": {"cell": {"a": 16.116, "b": 3.997, "c": 6.508}, "sites": [["Sc", "4c", 0.141, 0.25, 0.004], ["Ir", "4c", 0.2145, 0.25, 0.5377], ["Ir", "4c", 0.4669, 0.25, 0.7498], ["Si", "4c", 0.065, 0.25, 0.4632], ["Si", "4c", 0.3063, 0.25, 0.2429], ["Si", "4c", 0.3187, 0.25, 0.8231], ["Si", "4c", 0.4635, 0.25, 0.3732]], "relaxed_in": "r²SCAN", "starting_structure": "a calculated one from the Alexandria database"}, "ground_state": {"method": "r²SCAN", "program": "our DFT code", "energy_above_hull_meV_per_atom": 37, "magnetic_order": "none"}, "run_times": {"this_property": ["Our DFT code, r²SCAN single point with Bader charges (28 atoms, 216 k-points): 74 s on 16 vCPUs (Intel Xeon)."]}}